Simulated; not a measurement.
{"formula": "Mg4P6N12S", "space_group": "I-43m", "property": "point defect", "of": {"defect": "Li on Mg's site"}, "method": {"name": "r²SCAN supercell at one k-point, searched from several starting structures in PBEsol, corrected for its size, and set against HSE06's band edges", "program": "VASP 6.6.1, with our DFT code for the band edges and the permittivity, and pydefect 0.10.1 for the correction", "known_error": "Twenty-four acceptors' levels were 0.26 eV from measured ones on average, and mostly too deep, and localised holes were up to 0.8 eV too deep; formation energies were 0.5 eV off for Schottky and Frenkel pairs, nearly all in halides, and a like calculation of neutral oxygen vacancies was 0.8 eV off."}, "notes": ["The remaining notes are on the crystal's structure and ground state.", "The gap in r²SCAN is typically 20 to 30% too narrow, by our tests."], "caution": "Some of these results are doubtful; see the notes after them.", "structure": {"cell": {"a": 8.285}, "sites": [["Mg", "8c", 0.1713, 0.1713, 0.1713], ["P", "12d", 0.25, 0.5, 0], ["N", "24g", 0.1428, 0.1428, 0.4173], ["S", "2a", 0, 0, 0]], "relaxed_in": "r²SCAN", "starting_structure": "a measured one from the Crystallography Open Database"}, "values": {"host_band_gap_eV": 6.35, "stable_charges": [0, -1], "further_charges_may_be_stable": true, "transition_levels": [{"charges": "0/-1", "above_valence_band_eV": 1.47, "below_conduction_band_eV": 4.88, "kind": "hole localised at the defect"}], "formation_energy_with_fermi_level_at_valence_band_top_eV": {"0": 1.91, "-1": 3.38}, "formation_energy_with_fermi_level_in_mid_gap_eV": 0.2, "growth_for_these_energies": {"favours_the_defect": "most", "chemical_potentials_from_elements_at_0_K_eV": {"Li": -1.8, "Mg": -2.55}, "in_equilibrium_with": ["N₂ gas at 1000 K and 1 bar", "elemental P", "solid Li₂S from the Materials Project", "solid LiPN₂ from the Materials Project"]}, "unpaired_electrons": {"0": 1, "-1": 0}, "capture_of_a_carrier": {"charge_before": 0, "captures": "electron", "zero_phonon_line_eV": 4.88, "relaxation_energy_eV": 0.98, "mean_phonon_energy_meV": 48, "huang_rhys_factor": 20.6, "classical_barrier_to_nonradiative_capture_eV": 3.88, "emission_peak_if_radiative_eV": 3.9, "emission_width_at_300_K_eV": 0.6}}, "ground_state": {"method": "r²SCAN", "program": "our DFT code", "energy_above_hull_meV_per_atom": 0, "magnetic_order": "none"}, "notes_on_the_results": {"notes": ["Charges from +3 to −1 were calculated, in a supercell of 92 atoms whose images lie 11.7 Å apart. There, at one mean-value k-point, away from Γ, VASP relaxed 18 defect structures with PBEsol, and then, with r²SCAN, the best at each charge that the defect held. A relaxation stops, often at its first step in the second functional, once it is predicted to gain under 4 meV more in the first or 8 meV in the second, and that gain is counted. One that runs out of steps may have up to 50 meV left. The size correction (after Kumagai and Oba) uses a static permittivity of 7.4.", "Aligned by the mean electrostatic potential, HSE06's valence-band top lies 0.66 eV below r²SCAN's, and its conduction-band bottom 0.17 eV above r²SCAN's, whose gap is 5.52 eV with the supercell's settings. Unless it is said below, a deep level stays put while those edges move, so its depth changes by that edge's shift.", "At the level (0/−1) the hole is localised on a single S (one with 1 Li and 3 Mg neighbours). Its energy is taken from the orbital that it empties, in the distorted cell with that orbital filled, since r²SCAN would spread it out, and moves with the valence-band top from r²SCAN to HSE06. It isn't known whether the defect can turn positive, since no starting structure put a second hole into the first one's distortion.", "At a charge of −1, it has 3 N at 2.05 Å and 1 S at 2.55 Å, where Mg had 3 N at 2.07 Å and 1 S at 2.46 Å. At a charge of 0 the defect has the localised hole. 89% of its orbital is on one S. The S's 3 bonds to Mg, of 2.41 Å, lengthen by between 0.08 and 0.11 Å, and its bond to Li, of 2.55 Å, lengthens by 0.67 Å. The S moves 0.34 Å relative to those neighbours.", "At a charge of 0 the defect can capture an electron from the conduction-band bottom, which frees 4.88 eV. The atoms then move, by 2.5 amu^½ Å in mass-weighted distance, and give 0.98 eV to phonons, so the emission peaks at 3.90 eV. Of that relaxation, 0.27 eV is the correction for the cell's size, mostly for the ions' polarisation beyond it. The motion and its forces are only those within the cell. By the forces that set off that motion, the phonons' mean energy is 48 meV, and so the Huang–Rhys factor is 21. That makes the band 0.51 eV wide at half its height in the cold, and 0.60 eV at 300 K. The two states' parabolas cross 3.9 eV up, which is the classical barrier to capture without light. Any error in HSE06's gap passes into these energies. Stiff modes rule the phonons' mean energy, so the Huang–Rhys factor is a lower bound. In our tests in GaN, this method's emission peaks were 0.15 to 0.9 eV too low.", "These further numbers aren't settled. A state at a charge of +2 isn't counted, since some of the charge is in a band. If it is counted, then by r²SCAN's own states, at +3, +2, +1, 0 and −1, without the trapped one, (+2/0) lies 0.11 eV above the valence-band top. A carrier in a wide orbital is counted from its band edge there, and moves with it from r²SCAN to HSE06. The energy of so spread a hole depends on the cell. At its one k-point, the perfect crystal's highest filled level lies 0.02 eV below the valence-band top.", "By this method a hole also traps itself in the perfect crystal, by 0.41 eV, so no more than the rest of its depth binds it to the defect.", "With the Fermi level at the valence-band top, the formation energy is 3.60 eV at a charge of +3. By these runs that charge is never stable, and in a larger cell the defect may not keep it.", "N₂ is taken as no richer than at 1000 K and 1 bar, and all else is at 0 K. With the Fermi level less than 2.98 eV below the conduction-band bottom its energy is below zero, so it would form until it had pushed the Fermi level back.", "Only the nearest neighbours are listed, so longer bonds may be left out. HSE06 often makes so wide a gap too narrow, by a few tenths of an eV or, in the widest, by over 2 eV, so levels may lie further from one edge or both than is given, and one just inside the true gap may be missed. The edges' error also passes into the formation energies of charged states, and of those with a shallow or localised carrier."]}, "run_times": {"this_property": ["Our DFT code, r²SCAN single point (23 atoms, 32 k-points): 11 s on 4 vCPUs (AMD EPYC).", "Our DFT code, HSE06 single point with band energies (23 atoms, 3×3×3 k-mesh, bands at 2 k-points): 33 s on 16 vCPUs (AMD EPYC).", "Our DFT code, r²SCAN single point with band energies (23 atoms, 4×4×4 k-mesh, bands at 4 k-points): 13 s on 4 vCPUs (AMD EPYC).", "Our DFT code, r²SCAN DFPT Γ-point phonons, permittivity and Born charges with their ground state (23 atoms, 32 k-points, further k-points of its own for the field's response): 92 s on 16 vCPUs (Intel Xeon).", "pydefect, finite-size charge corrections, 24 runs: 2 to 4 s each on 4 vCPUs, summing to 58 s.", "Its runs, timed or not, include those on the perfect crystal, and any on an element, but not those behind its hull of competing phases."]}}